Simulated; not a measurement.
{"fragment": "acac", "formula": "C5H7O2", "abbreviations": {"acac": "acetylacetonate, C5H7O2"}, "face": "θ-CuAl₂(001)", "about": "Part of a network of reactions for the thermal atomic layer deposition of CuAl2 on itself. The slab was cut from the crystal at rev-vdW-DF2's lattice (a = 6.044, c = 4.870 Å), and is 7.1 Å thick, with its lowest 55% of atoms held and Al outermost. In rev-vdW-DF2 it had the lowest surface energy of 29 endings of 9 low-index faces that aren't polar, each in its smallest cell, at chemical potentials midway between those of the film's equilibria with its two neighbouring solids. In rev-vdW-DF2's tests of this slab with Cl, CO and an adatom, a finer k-mesh than the energies' moved an energy of adsorption by up to 0.07 eV (5.8%), a wider cell (where the site was the same) by 0.02 eV (1.8%), and more held layers by 0.10 eV (8.0%), where the percentages are of those energies' mean size. The film is taken to be this form of the crystal, though it may grow in another, or be amorphous.", "method": "Plane-wave PAW DFT. rev-vdW-DF2 made the structures and vibrations, from starts that learned potentials proposed, and r²SCAN+rVV10, optB88-vdW and RPBE are single points on those structures. optB88-vdW is close kin to rev-vdW-DF2, so their agreement shows little, and RPBE has no dispersion, so it binds large fragments too weakly. A star marks what is adsorbed. Each fragment is alone in its cell on a clean face, where a film that grows is crowded and rough. Energies are electronic, with no zero-point energy unless they say so. The slab is Al64Cu24, with its lowest 48 atoms held, in a cell of 1.46 nm² by 25 Å, with a dipole correction. Its k-mesh is 3×3 for structures and 3×3 for energies, which are extrapolated from a Gaussian smearing of 0.2 eV. Each energy had a search for lower electronic states. rev-vdW-DF2's also tested for a magnet, and the other methods have spin only where it found one. Free molecules and solids were relaxed in rev-vdW-DF2 too, in cells and meshes of their own, and each method has one cutoff for them and the slab. Atoms count as bonded within 1.22 times the sum of their covalent radii plus 0.1 Å, and hollows of different stacking aren't told apart. Wavenumbers are with the slab held still, so by the reduced mass the stretch of a bond to one of its atoms is too low, by up to about half where that atom is much the lighter.", "search": "The learned potential PET-MAD relaxed 112 starts, which were made by docking it at random sites. It then tried 96 changes to the lowest. Another learned potential relaxed 144 more starts. DFT relaxed 5 of the proposed structures.", "known_errors": ["Against 9 binding energies of H, O and small molecules on Ru, Rh and Ir, derived from measurements, the mean absolute error was 0.33 eV (29% of the mean size) in rev-vdW-DF2, 0.49 (43%) in r²SCAN+rVV10, 0.33 (29%) in optB88-vdW and 0.29 (25%) in RPBE. In rev-vdW-DF2, all of them were too strong. RPBE's error is mostly that of NH₃ and two alkanes, which it binds too weakly or not at all. In rev-vdW-DF2, 7 differences between them of over 0.2 eV (0.61 on average) were 25% off, and 100% had the right sign. So rev-vdW-DF2 missed our pass mark (0.2 eV and 25%, with differences under 50% off and 85% right in sign). Trends between faces are barely tested. No measured case had a halogen, a precursor or a large ligand, or was on Mo or a compound.", "A random 75 early fragments were searched again, about three times as hard and from another seed. In rev-vdW-DF2 that found a state over 0.1 eV lower (3% of a mean formation energy) in 6 of them, by at most 0.8 eV. The larger ones among them had had about 50 to 65 starts on PET-MAD, where later ones have 112."], "formation_energy_eV": {"reaction": "5 CH4(g) + 2 H2O(g) → acac* + 8.5 H2(g)", "rev-vdW-DF2": 2.55, "r²SCAN+rVV10": 3.07, "optB88-vdW": 2.19, "RPBE": 4.67, "range": "2.48 eV, 79% of their mean size (0.88 eV without RPBE)", "signs": "agree"}, "in_rev-vdW-DF2": {"bonded": "C to 1 Al (×2); O to 2 Al; O to 1 Al", "bonds_to_the_slab_Å": {"C5–Al(s)": [2.04], "O6–Al(s)": [1.88, 1.9], "C7–Al(s)": [2.33], "O14–Al(s)": [1.87]}, "own_bonds_Å": {"C1–C5": 1.52, "C5–O6": 1.49, "C5–C7": 1.52, "C7–C9": 1.41, "C9–C10": 1.5, "C9–O14": 1.3}, "bader_charge_e": -2.49, "bader_charges_e": {"C1": 0.03, "C5": -0.16, "O6": -1.43, "C7": -0.39, "C9": 0.68, "C10": 0.01, "O14": -1.31}, "work_function_eV": {"clean": 4.06, "with_it": 3.65}, "largest_move_of_a_slab_atom_Å": 0.8, "poses_and_their_eV_above_it_on_the_structures_mesh": [["C to 1 Al (×2); O to 2 Al; O to 1 Al", 0.0], ["C to 1 Al; O to 2 Al (×2)", 0.02], ["C to 1 Al; O to 2 Al; O to 1 Al", 0.03], ["O to 1 Al; C to 1 Al; O to 2 Al", 0.03], ["O to 1 Al (×2); C to 1 Al (×2)", 0.23]], "structure_Å": "C1 0.00 0.00 3.07; H2 -0.97 0.16 3.57; H3 0.41 0.99 2.82; H4 0.69 -0.49 3.79; C5 -0.18 -0.85 1.82; O6 1.17 -1.01 1.20; C7 -0.76 -2.21 2.17; H8 -1.71 -2.12 2.71; C9 0.04 -3.30 2.59; C10 -0.50 -4.39 3.47; H11 -1.56 -4.25 3.70; H12 -0.34 -5.37 2.99; H13 0.08 -4.40 4.40; O14 1.25 -3.48 2.15; Al(s) -1.18 0.03 0.28; Al(s) 1.68 -2.68 0.52; Al(s) 2.05 0.34 0.19; Al(s) -1.62 -3.23 0.26"}, "notes_on_the_results": {"doubts": ["It moves an atom of the slab by 0.8 Å, so it doesn't simply lie on the face as that was cut."]}, "run_times": ["a search for a fragment's poses with the learned potential PET-MAD (102 atoms): 825 s on 16 vCPUs (AMD EPYC).", "relaxations with a learned potential, and not DFT (102 atoms): 31 s on one shared H100.", "rev-vdW-DF2 relaxation of a slab, 6 runs (88 to 102 atoms): 45 to 413 s each on 16 vCPUs (AMD EPYC).", "rev-vdW-DF2 single point on a slab, with a search for lower electronic states, 4 runs (88 to 102 atoms): 29 to 322 s each on 16 vCPUs (AMD EPYC).", "r²SCAN+rVV10 single point on a slab, with a search for lower electronic states, 2 runs (88 to 102 atoms): 112 to 172 s each on 16 vCPUs (AMD EPYC).", "optB88-vdW single point on a slab, with a search for lower electronic states, 2 runs (88 to 102 atoms): 32 to 65 s each on 16 vCPUs (AMD EPYC).", "RPBE single point on a slab, with a search for lower electronic states, 2 runs (88 to 102 atoms): 34 to 51 s each on 16 vCPUs (AMD EPYC).", "rev-vdW-DF2 force constants of an adsorbate by finite differences in the DFT code, 3 runs (102 atoms): 664 to 962 s each on 16 vCPUs (AMD EPYC)."]}